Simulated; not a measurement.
{"formula": "ScInSe3", "space_group": "Cmc2_1", "property": "spin–orbit splittings at the band edges", "method": {"name": "r²SCAN with spin–orbit coupling", "program": "dft", "known_error": "In our tests on 11 semiconductors with no atom heavier than tellurium, r²SCAN's split-off energies were typically 5% under the measured ones (in Carrier and Wei, arXiv:cond-mat/0403409), while its gaps are usually too narrow, and its spin splittings have had only one test against measurement (Sakano et al., arXiv:1205.3005)."}, "notes": ["The bands, and so the gap, were made self-consistent with spin–orbit coupling, with no atom moved.", "Coordinates of k are in the reciprocal axes of the conventional cell."], "caution": "Some of these results are doubtful; see the notes after them.", "structure": {"cell": {"a": 3.884, "b": 19.191, "c": 6.852}, "sites": [["Sc", "4a", 0, 0.1662, 0], ["In", "4a", 0, 0.3608, 0.0144], ["Se", "4a", 0, 0.0838, 0.3145], ["Se", "4a", 0, 0.2454, 0.6566], ["Se", "4a", 0, 0.4135, 0.3617]], "relaxed_in": "r²SCAN+rVV10", "starting_structure": "a calculated one from the Alexandria database"}, "values": {"r²SCAN_gap_without_the_coupling_eV": 0.94, "r²SCAN_gap_with_the_coupling_eV": 0.86, "valence_top_at": "Γ", "conduction_bottom_at": "near k = (0.5, 0, 0.5)", "valence_spin_splitting_meV": 0, "valence_spin_splitting_coefficient_α_eV_Å": 0.09, "conduction_spin_splitting_meV": 0, "conduction_spin_splitting_coefficient_α_eV_Å": 0.07}, "ground_state": {"method": "r²SCAN+rVV10", "program": "dft", "energy_above_hull_meV_per_atom": 62, "magnetic_order": "none"}, "notes_on_the_results": {"notes": ["Without the coupling, the valence edge at Γ has three levels within 362 meV. With it, the second pair of levels there lies 230 meV lower than the first, and the third 551 meV lower. The closest fit to one threefold level has a split-off energy of 361 meV. That doesn't count as a value, since levels so far apart may be unrelated, and fit by chance.", "Without the coupling, the conduction edge isn't a threefold level that lies clear of the other bands, so it gets no split-off energy.", "Spins at the valence edge: the band's two branches lie within 1 meV of each other. Near Γ they part by 2αk, with a linear coefficient α of 0.09 eV Å along [0 1 0], under 0.05 along [1 0 0], and next to nothing at right angles to both. The spins mix Rashba's pattern with Dresselhaus's. Their component along any one axis makes up at most 89% of their squared length, with each direction of k weighted by its splitting squared. Rashba's pattern makes up 18% of the spins' squared length, with the same weights.", "Spins at the conduction edge: the band's two branches lie within 1 meV of each other. Near the zone-boundary point k = (0.5, 0.5, 0.5) they part by 2αk, with a linear coefficient α of 0.07 eV Å along [0 0 1] and next to nothing across it. The spins keep mostly to one axis, along [0 0 1]. Their component along it makes up 100% of their squared length, with each direction of k weighted by its splitting squared. Rashba's pattern makes up 0% of the spins' squared length, with the same weights.", "The remaining notes are on the crystal's structure and ground state.", "At its size, the gap in r²SCAN+rVV10 is typically 20 to 40% too narrow, by our tests, and can be under half the real one."]}, "run_times": {"this_property": ["r²SCAN single point, 2 runs (10 atoms): 10 s (36 k-points) and 33 s (144 k-points) on 4 vCPUs (Intel Xeon).", "r²SCAN single point with band energies, 2 runs (10 atoms, 135 k-points): 26 s (bands at 24 k-points) and 41 s (bands at 118 k-points) on 4 vCPUs.", "r²SCAN single point with band energies (10 atoms, 135 k-points, bands at 10 k-points): 3 s on one H100 GPU.", "r²SCAN+SOC single point with band energies (10 atoms, 60 k-points, with a search for the band edges over many further k-points): 35 s on 16 vCPUs (AMD EPYC).", "Together these used 17 vCPU-minutes and 3 s of an H100."]}}